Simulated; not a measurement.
{"formula": "HgCd2", "space_group": "I4/mmm", "property": "electric field gradients and quadrupole couplings", "method": {"name": "r²SCAN", "program": "dft", "known_error": "These runs use's own PAW data, which differ from the ground state's."}, "notes": ["The gradients are for atoms at rest. Vzz is the tensor's principal value of largest size. A coupling is the size of eQVzz/h, for the isotope's tabulated quadrupole moment Q (Stone, IAEA, INDC(NDS)-0833, 2021).", "Spin–orbit coupling is left out, which can move the gradients at and beside Hg. In our tests it moved some heavy elements' by next to nothing, and Bi's in Bi₂Se₃ by over half.", "We haven't compared a gradient at Hg with measurement, so the known error doesn't cover it."], "caution": "Some of these results are doubtful; see the notes after them.", "structure": {"cell": {"a": 3.984, "c": 8.624}, "sites": [["Hg", "2a", 0, 0, 0], ["Cd", "4e", 0, 0, 0.3338]], "relaxed_in": "r²SCAN", "starting_structure": "a calculated one from the Materials Project"}, "values": {"sites": {"Hg": {"Vzz_1e21_V_per_m2": -24.7, "asymmetry": 0.0, "Vzz_axis": "along c (towards a neighbouring Cd)", "isotope": "201Hg", "quadrupole_coupling_size_MHz": 231, "highest_NQR_line_MHz": 115}, "Cd": {"Vzz_1e21_V_per_m2": -10.4, "asymmetry": 0.0}}}, "ground_state": {"method": "r²SCAN", "program": "dft", "energy_above_hull_meV_per_atom": 0, "magnetic_order": "none"}, "notes_on_the_results": {"notes": ["At Cd, a coarser mesh of k-points may change the gradient by up to a quarter, or by 0.04 × 10²¹ V/m² where it is small."]}, "run_times": {"this_property": ["r²SCAN single point with electric field gradients (3 atoms, 16,000 k-points): 90 s on 4 vCPUs (Intel Xeon).", "r²SCAN single point with electric field gradients on a coarser k-mesh as a check (3 atoms, 6,615 k-points): 27 s on 4 vCPUs (Intel Xeon).", "Together these used 7.8 vCPU-minutes."]}}